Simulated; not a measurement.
{"formula": "Tl2BiGaI6", "space_group": "R3", "property": "Bader charges", "method": {"name": "r²SCAN+rVV10, with Bader's analysis of the density", "program": "our DFT code", "known_error": "In our tests on over 100 crystals, our DFT code's and VASP's mean charges of an element differed by 0.01 e in the median, and by about 0.3 e at most, in perchlorates, where our DFT code's match a calculation with all the electrons."}, "notes": ["A Bader charge is not an oxidation state: in a salt it's usually smaller, and in an alloy it also counts how the atoms share the space.", "Our own script averages the atoms' charges, and gives any maximum of the density on a bond between two like atoms of a non-metal or metalloid to those atoms.", "The values leave out spin–orbit coupling.", "The remaining notes are on the crystal's structure and ground state.", "The ground state's two gaps alone don't show whether spin–orbit coupling has inverted the bands.", "Without spin–orbit coupling, the gap in r²SCAN+rVV10 of a compound of Pb, Bi or Po can be far wider than the real one, as it is in PbTe and Bi₂Te₃.", "With spin–orbit coupling a gap in r²SCAN+rVV10 is usually too narrow, unless the bands are inverted, so it needn't be nearer the real one than the gap without."], "values": {"mean_charges_e": {"Tl": 0.64, "Bi": 1.16, "Ga": 0.59, "I": -0.5}, "mean_basin_volumes_Å3": {"Tl": 36.0, "Bi": 24.6, "Ga": 21.9, "I": 50.6}}, "structure": {"cell": {"a": 8.392, "c": 21.041}, "sites": [["Tl", "3a", 0, 0, 0], ["Tl", "3a", 0, 0, 0.4936], ["Bi", "3a", 0, 0, 0.7024], ["Ga", "3a", 0, 0, 0.2055], ["I", "9b", 0.0001, 0.4038, 0.4506], ["I", "9b", 0.0714, 0.7258, 0.2821]], "relaxed_in": "r²SCAN+rVV10", "starting_structure": "a calculated one from the Alexandria database"}, "ground_state": {"method": "r²SCAN+rVV10", "program": "our DFT code", "energy_above_hull_meV_per_atom": 86, "magnetic_order": "none"}, "run_times": {"this_property": ["Our DFT code, r²SCAN+rVV10 single point with Bader charges (10 atoms, 98 k-points): 39 s on 4 vCPUs (Intel Xeon)."]}}